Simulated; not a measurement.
{"formula": "Sr3Fe2O5Cl2", "space_group": "I4/mmm", "property": "effective masses", "method": {"name": "r²SCAN+U without spin–orbit coupling or phonons, as the bare bands' conductivity masses, averaged over each edge's carriers at 300 K", "program": "The DFT code and BoltzTraP2 26.3.1"}, "notes": ["A carrier's mass is the harmonic mean over directions.", "The distance to the next band is the least at one k-point, among the states within 0.1 eV of the edge.", "The moments are held in their order, which a real crystal may have lost at 300 K. Another order, even of nearly the same energy, can halve or double a heavy mass.", "Values are capped at 50 mₑ. A heavier mass is only rough, and the interpolation's noise can make it far too light.", "These masses can depend strongly on the U, and with the same U two codes differed by a quarter in one of our tests. Real carriers in such a crystal may hop as small polarons, which are left out.", "The remaining notes are on the crystal's structure and ground state.", "In our tests on oxides, the gap in r²SCAN with a U missed measured ones by 0.5 eV on average, and was about as often too wide as too narrow.", "r²SCAN+U can choose the wrong magnetic order, or give one to a crystal that really has none."], "caution": "Some of these results are doubtful; see the notes after them.", "structure": {"cell": {"a": 3.953, "c": 23.923}, "sites": [["Sr", "2a", 0, 0, 0], ["Sr", "4e", 0, 0, 0.1559], ["Fe", "4e", 0, 0, 0.4215], ["O", "2b", 0, 0, 0.5], ["O", "8g", 0, 0.5, 0.0894], ["Cl", "4e", 0, 0, 0.2959]], "relaxed_in": "r²SCAN+U (U = 2.5 eV on Fe)", "starting_structure": "a measured one from the Crystallography Open Database"}, "values": {"electron_mass_mₑ": 30, "electron_masses_by_direction_mₑ": {"in the ab plane": 20, "along c": "over 50"}, "electron_density_of_states_mass_mₑ": 33, "effective_density_of_conduction_states_at_300_K_per_cm3": 4.7e+21, "distance_to_the_next_conduction_band_of_its_spin_eV": 0.0, "hole_mass_mₑ": 1.0, "hole_masses_by_direction_mₑ": {"in the ab plane": 0.7, "along c": "over 50"}, "hole_density_of_states_mass_mₑ": 4.3, "effective_density_of_valence_states_at_300_K_per_cm3": 2.3e+20, "distance_to_the_next_valence_band_of_its_spin_eV": 0.0}, "ground_state": {"method": "r²SCAN+U", "program": "dft", "energy_above_hull_meV_per_atom": 0, "magnetic_order": "antiferromagnetic"}, "notes_on_the_results": {"notes": ["Electrons: 20.5 mₑ in the ab plane and 690 along c, with a harmonic mean of 30.4. Their density-of-states mass, with all bands and valleys, is 32.8 mₑ. At the edge's own wavevector, the next band of its spin lies 0.06 eV higher. Among the states within 0.1 eV of the edge, that vertical distance falls to zero.", "Holes: 0.70 mₑ in the ab plane and 780 along c, with a harmonic mean of 1.05. Their density-of-states mass, with all bands and valleys, is 4.34 mₑ. At the edge's own wavevector, the next band of its spin lies 0.01 eV lower. Among the states within 0.1 eV of the edge, that vertical distance falls to zero.", "The magnetic cell is twice as large as the crystal's primitive cell. That folds the bands, so the next band can be the same one, brought from another wavevector."], "on_the_method": {"known_error": "We have no test on magnets or on bands as narrow as its electrons', whose masses depend strongly on the functional and the U, and whose real carriers often hop as small polarons."}}, "run_times": {"this_property": ["r²SCAN+U single point with band energies, 7 runs (24 atoms, 100 k-points, spin-polarised): from 22 s (bands at 2 k-points) to 2.0 min (bands at 320 k-points) on 16 vCPUs (AMD EPYC), summing to 6.9 min.", "BoltzTraP2, band interpolation and Boltzmann transport (24 atoms, 20 bands, 534 irreducible k-points): 17 s on 4 vCPUs (Intel Xeon).", "Together these used 1.9 vCPU-hours."]}}